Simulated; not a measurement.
{"formula": "NiIrB", "space_group": "Fdd2", "property": "Mössbauer parameters", "of": {"nucleus": "193Ir"}, "method": {"name": "r²SCAN", "program": "dft", "known_error": "These runs use the DFT code's usual PAW data, as the ground state did."}, "notes": ["The hyperfine field rests on the calculated magnetic order, leaves out its orbital and dipolar parts, which can be as large, and isn't given as a value. It has hardly been tested at this nucleus, and may be several times off.", "Spin–orbit coupling is left out, which can move the gradients at and beside Ir. In our tests it moved some heavy elements' by next to nothing, and Bi's in Bi₂Se₃ by over half.", "The gradients are those of the magnetic state, whose order, uneven filling of the orbitals or slight distortion can give a site a gradient or an asymmetry that the structure's symmetry forbids."], "caution": "The crystal's structure or ground state is in some doubt; see the notes after the results.", "structure": {"cell": {"a": 8.402, "b": 9.746, "c": 6.524}, "sites": [["Ni", "16b", 0.0746, 0.1143, 0], ["Ir", "16b", 0.0272, 0.1356, 0.4266], ["B", "16b", 0.0483, 0.2217, 0.7108]], "relaxed_in": "r²SCAN", "starting_structure": "a calculated one, made by putting other elements into a structure from the Materials Project or the Crystallography Open Database and relaxing it with the learned potential PET-OMat"}, "values": {"sites": {"Ir": {"isomer_shift_mm_per_s": 0.24, "quadrupole_splitting_mm_per_s": -3.55, "Vzz_1e21_V_per_m2": -21.9, "asymmetry": 0.56, "Vzz_axis": "at 61° to its shortest bond (to B)", "contact_hyperfine_field_T": null}}}, "ground_state": {"method": "r²SCAN", "program": "dft", "energy_above_hull_meV_per_atom": 24, "magnetic_order": "ferromagnetic", "kind_of_order_is_decided_in_this_method": false}, "notes_on_the_results": {"notes": ["The parameters are for atoms at rest. Velocities are for the γ ray of 73 keV. The splitting has the sign of eQVzz, for the ground level's tabulated quadrupole moment Q of +751 mb (Stone, IAEA, INDC(NDS)-0833, 2021).", "At Ir the calculation gives a contact hyperfine field of zero.", "By Löwdin's projections in the DFT code, Ir's d orbitals hold 7.85 electrons, and dxy + dx²−y² − (dxz + dyz)/2 − dz² is +0.09, with z along the axis of Vzz. These counts move charge from anions to cations, so they compare only between sites with like neighbours, and to about 0.03 electron. A positive imbalance makes Vzz more positive, but uneven p orbitals, which aren't counted, often outweigh it.", "The isomer shift is against Ir metal, from the density at the nucleus by a straight line that is fitted to the measured shifts of 7 sites. So few sites make the known error itself unsure, and five of them are complex ions, which we calculated in salts of our own choice.", "The remaining notes are on the crystal's structure and ground state.", "The magnetic order is undecided, since the lowest states are too close to rank with confidence. DFT often gives a metal weak moments that the real one lacks, so this one's may not be real."]}, "run_times": {"this_property": ["r²SCAN single point with electric field gradients (12 atoms, 1,536 k-points, spin-polarised): 98 s on 16 vCPUs (Intel Xeon).", "r²SCAN single point with electric field gradients on a coarser k-mesh as a check (12 atoms, 720 k-points, spin-polarised): 4.0 min on 4 vCPUs (Intel Xeon).", "r²SCAN single point (12 atoms, 720 k-points, spin-polarised): 72 s on 16 vCPUs (AMD EPYC).", "Together these used 61 vCPU-minutes."]}}